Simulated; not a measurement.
{"formula": "YCr2Fe10", "space_group": "Immm", "property": "Bader charges", "method": {"name": "r²SCAN, with Bader's analysis of the density", "program": "our DFT code", "known_error": "In our tests on over 100 crystals, our DFT code's and VASP's mean charges of an element differed by 0.01 e in the median, and by about 0.3 e at most, in perchlorates, where our DFT code's match a calculation with all the electrons."}, "notes": ["Sites are numbered by element in the order of the structure's list, and are given only where an element's atoms differ by 0.05 e or more.", "A Bader charge is not an oxidation state: in a salt it's usually smaller, and in an alloy it also counts how the atoms share the space.", "Our own script averages the atoms' charges, and gives any maximum of the density on a bond between two like atoms of a non-metal or metalloid to those atoms.", "Electrons between the atoms, as in an electride, count as an atom's unless the density has a maximum there.", "The remaining notes are on the crystal's structure and ground state.", "r²SCAN puts the magnetic metals Cr, Fe and Co too low in energy beside many of their compounds, so one that has been made can seem unstable, most of all where that element is among its competing phases.", "r²SCAN can give a metal moments that are too large, or that the real one lacks, and can choose the wrong order."], "caution": "The crystal's structure or ground state is in some doubt; see the notes after the results.", "structure": {"cell": {"a": 4.821, "b": 8.473, "c": 8.472}, "sites": [["Y", "2a", 0, 0, 0], ["Cr", "4i", 0, 0, 0.369], ["Fe", "4g", 0, 0.3555, 0], ["Fe", "4h", 0, 0.2936, 0.5], ["Fe", "4j", 0.5, 0, 0.2312], ["Fe", "8k", 0.25, 0.25, 0.25]], "relaxed_in": "r²SCAN", "starting_structure": "a calculated one from the Materials Project"}, "values": {"mean_charges_e": {"Y": 1.66, "Cr": 0.42, "Fe": -0.25}, "charges_of_unlike_sites_e": {"Fe1": -0.01, "Fe2": -0.24, "Fe3": -0.31, "Fe4": -0.35}, "mean_basin_volumes_Å3": {"Y": 14.2, "Cr": 12.2, "Fe": 13.4}}, "ground_state": {"method": "r²SCAN", "program": "our DFT code", "energy_above_hull_meV_per_atom": 104, "magnetic_order": "ferrimagnetic"}, "notes_on_the_results": {"notes": ["The remaining notes are on the crystal's structure and ground state.", "In its magnetic order, a distortion shifts atoms by up to 0.05 Å, which is averaged out in the structure that is given."]}, "run_times": {"this_property": ["Our DFT code, r²SCAN single point with Bader charges (13 atoms, 500 k-points, spin-polarised): 65 s on 16 vCPUs (AMD EPYC)."]}}